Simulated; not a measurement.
{"formula": "Ca2VO4Cl", "space_group": "Pbcm", "property": "point defect", "of": {"defect": "Cl on O's site", "site": ["O", "8e", 0.464, 0.231, 0.624]}, "method": {"name": "DD-RSH-CAM supercell at one k-point, with the atoms held where r²SCAN left them after a search in PBEsol, and corrected for its size", "program": "VASP 6.6.1, with our DFT code for the band gap and the permittivities, and pydefect 0.10.1 for the correction"}, "notes": ["Charges from +1 to −1 were calculated, in a supercell of 64 atoms whose images lie 9.5 Å apart. There, at one mean-value k-point, away from Γ, VASP relaxed eleven defect structures with PBEsol, and then, with r²SCAN, the best at each charge that the defect held. A relaxation stops, often at its first step in the second functional, once it is predicted to gain under 4 meV more in the first or 8 meV in the second, and that gain is counted. One that runs out of steps may have up to 50 meV left. The size correction (after Kumagai and Oba) uses a static permittivity of 8.7 to 11.1 by axis. Of two sites it is on the one that is lowest at a charge of +1, by 0.25 eV in PBEsol. Its other charges were started only there, and on another site its levels may differ.", "VASP then ran DD-RSH-CAM on three of the defect's structures and on the perfect cell, with the atoms held. Those are the states that were stable in r²SCAN or might become so, and the hybrid hasn't tested any other charge. The valence-band top is the perfect cell's highest level, moved by r²SCAN's step from its k-point to the true top, and the gap of 6.8 eV is DD-RSH-CAM's by our DFT code. DD-RSH-CAM's share of exact exchange falls from 100% at short range to 30% at long range, which is the inverse of the crystal's electronic permittivity, and is half way between at 0.3 Å. Where a band edge is made of d levels whose shell isn't full, DD-RSH-CAM's gap can be far too wide: by 1 to 3 eV in the monoxides from MnO to NiO (Liu et al., 2020, J. Phys.: Condens. Matter 32, 015502). In our tests it is 0.7 eV too wide in TiO₂, whose shell is empty, and in LiCoO₂, whose cobalt has no moment, it is 6.5 eV where HSE06 gives 4.2.", "Only the nearest neighbours are listed, so longer bonds may be left out.", "The remaining notes are on the crystal's structure and ground state.", "In our tests on thirteen oxides of pentavalent V, the gap in r²SCAN was from 13% narrower than the measured one to 30% wider, and more often wider."], "caution": "Some of these results are doubtful; see the notes after them.", "structure": {"cell": {"a": 6.291, "b": 7.13, "c": 11.036}, "sites": [["Ca", "4c", 0.1207, 0.25, 0], ["Ca", "4d", 0.3603, 0.528, 0.25], ["V", "4c", 0.6258, 0.25, 0], ["O", "8e", 0.2107, 0.5651, 0.0286], ["O", "8e", 0.464, 0.231, 0.624], ["Cl", "4d", 0.0146, 0.808, 0.25]], "relaxed_in": "r²SCAN", "starting_structure": "a measured one from the Crystallography Open Database"}, "values": {"host_band_gap_eV": 6.8, "stable_charges": [1, 0, -1], "transition_levels": [{"charges": "+1/0", "above_valence_band_eV": 3.07, "below_conduction_band_eV": 3.73}, {"charges": "0/-1", "above_valence_band_eV": 6.01, "below_conduction_band_eV": 0.79}]}, "ground_state": {"method": "r²SCAN", "program": "our DFT code", "energy_above_hull_meV_per_atom": 0, "magnetic_order": "none"}, "notes_on_the_results": {"notes": ["As the Fermi level rises through the gap, the defect's charge goes from +1 to 0, then −1. (+1/0) lies 3.07 eV above the valence-band top and 3.73 eV below the conduction-band bottom. (0/−1) lies 6.01 eV above the valence-band top and 0.79 eV below the conduction-band bottom.", "Counting from the valence-band top, the study from r²SCAN's energies, in HSE06's gap of 4.9 eV, has (+1/0) at 3.04 eV; (0/−1) at 4.88 eV. That puts (+1/0) 1.89 eV and (0/−1) 0.05 eV below HSE06's conduction-band bottom.", "At a charge of +1, it has 1 V at 2.21 Å, 3 Ca at 2.67 to 2.74 Å and 1 O at 2.69 Å, where O had 1 V at 1.71 Å, 3 Ca at 2.40 to 2.56 Å and 1 O at 2.78 Å, and lies 0.4 Å off the site. At a charge of 0, with one unpaired electron and 94% of the atoms' spin on one V, it has 1 V at 2.32 Å, 3 Ca at 2.66 to 2.75 Å and 1 O at 2.73 Å, where O had 1 V at 1.71 Å, 3 Ca at 2.40 to 2.56 Å and 1 O at 2.78 Å, and lies 0.7 Å off the site. At a charge of −1, it has 1 V at 2.40 Å, 3 Ca at 2.65 to 2.77 Å and 1 O at 2.75 Å, where O had 1 V at 1.71 Å, 3 Ca at 2.40 to 2.56 Å and 1 O at 2.78 Å, and lies 0.8 Å off the site.", "At a charge of −1, DD-RSH-CAM leaves a force of 3.8 eV/Å, net of any in the perfect cell, on an atom, so that state might gain up to some tenths of an eV by relaxing.", "In the study in r²SCAN, the last electron at a charge of −1 is bound hardly more deeply, if at all, than one that traps itself in the perfect crystal, which gains 1.01 eV with its self-interaction avoided. So it may belong or pass to the host, and that charge may not be stable."], "on_the_method": {"known_error": "This sort of defect wasn't checked systematically, but donors' levels deeper than 0.1 eV were 0.4 eV from measured ones on average, and anion vacancies' 0.2 eV."}}, "run_times": {"this_property": ["Our DFT code, r²SCAN DFPT permittivity and Born charges with their ground state (32 atoms, 24 k-points, further k-points of its own for the field's response): 23 s on 16 vCPUs (AMD EPYC).", "Our DFT code, RPA@r²SCAN dielectric matrix at one q-point with its ground state (32 atoms, 2 k-points, 2,065 empty bands, 150 eV screening cutoff): 2.4 min on 16 vCPUs (Intel Xeon).", "Our DFT code, DD-RSH-CAM single point (32 atoms, 12 k-points): 3.8 min on 16 vCPUs (Intel Xeon).", "Our DFT code, DD-RSH-CAM's screened stand-in single point with band energies (32 atoms, 12 k-points, bands at 1 k-point): 2.0 min on 16 vCPUs (AMD EPYC).", "Our DFT code, r²SCAN single point (32 atoms, 24 k-points): 44 s on 4 vCPUs (Intel Xeon).", "Our DFT code, HSE06 single point with band energies (32 atoms, 12 k-points, bands at 1 k-point): 3.4 min on 16 vCPUs (Intel Xeon).", "Our DFT code, r²SCAN single point with band energies (32 atoms, 54 k-points, bands at 4 k-points): 11 s on 16 vCPUs (Intel Xeon).", "Our DFT code, r²SCAN DFPT Γ-point phonons, permittivity and Born charges with their ground state (32 atoms, 24 k-points, further k-points of its own for the field's response): 2.1 min on 16 vCPUs (Intel Xeon).", "pydefect, finite-size charge corrections, 12 runs: 1 to 3 s each on 4 vCPUs (AMD EPYC), summing to 29 s.", "Its runs, timed or not, include those on the perfect crystal, and the semilocal search for the defect's structures."]}}